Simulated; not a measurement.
{"formula": "SrCo(CO3)2", "space_group": "P-1", "property": "orbital make-up of the electronic states", "method": {"name": "r²SCAN+U (U = 2.3 eV on Co), with Löwdin's projections of the states", "program": "our DFT code", "known_error": "In our tests on eleven compounds of Cr to Ni, VASP's U, which acts on other orbitals than our DFT code's, gave the d states 1 to 9 points more of the valence edge, in one made the lowest empty state another band's, and moved the d states' centre up by up to 0.4 eV and the anion's p down by up to 0.6 in the five where those were compared, while another choice of orbitals often changes a share by 10 to 60% of itself."}, "notes": ["Our DFT code projects the states on free atoms' orbitals, made orthogonal by Löwdin's method, and our own script averages over energy, so counts and shares are approximate.", "A shell's centre is the mean energy of the middle 80% of its filled states, over all its element's atoms, and its marks are the means around their 10% and 90% points. Its count includes its share of the bonds, so a formally empty shell has one too.", "What a shell has below the lowest energy that is counted, as in the 2s bands of N, O and F, is left out, so its count can be short.", "Energies are from the valence-band top, and states are counted down to −12 eV. A shell may have gaps between its marks, so its centre is a mean and needn't be a level. Weight in a distant band can pull a mark far out, and the centre too.", "The U lowers the filled states of the shell that it acts on and raises the empty ones, so these figures depend on its size.", "The shares of the highest filled and the lowest empty state are means over any states that are degenerate with them. Those within 0.3 eV can differ, since a flatter band nearby can outweigh that state.", "The rest of the states lies in shells that aren't named, such as most elements' outer s, or in no orbital, as between the atoms. Most metals' empty p shells aren't projected on, so their neighbours' counts and shares take in part of that weight.", "The empty d shell of Sr is projected on for the shares, and not for the counts.", "The d shell of Sr is wide enough to take in part of the neighbours' states, so its weight in the filled states can be too high.", "The remaining notes are on the crystal's structure and ground state.", "The crystal's structure is within 0.1 Å of space group R-3.", "In our tests on oxides, the gap in r²SCAN with a U missed measured ones by 0.5 eV on average, and was about as often too wide as too narrow.", "r²SCAN+U can choose the wrong magnetic order, or give one to a crystal that really has none.", "With a U, an order of the d orbitals can distort a crystal far more than it really does."], "caution": "The crystal's structure or ground state is in some doubt; see the notes after the results.", "values": {"filled_shells": {"Co 3d": {"electrons_per_atom": 7.2, "centre_eV": -2.38, "lower_mark_eV": -5.2, "upper_mark_eV": -0.3}, "C 2p": {"electrons_per_atom": 1.4, "centre_eV": -6.64, "lower_mark_eV": -7.3, "upper_mark_eV": -5.3}, "O 2p": {"electrons_per_atom": 4.9, "centre_eV": -3.77, "lower_mark_eV": -7.8, "upper_mark_eV": -1.0}}, "shares_within_0.3_eV_of_the_valence_band_top_percent": {"Co 3d": 62, "O 2p": 36, "Sr 4d": 1, "the rest": 1}, "shares_within_0.3_eV_of_the_conduction_band_bottom_percent": {"Co 3d": 95, "O 2p": 3, "C 2p": 1, "the rest": 1}, "shares_of_the_highest_filled_state_percent": {"O 2p": 53, "Co 3d": 45, "the rest": 1}, "shares_of_the_lowest_empty_state_percent": {"Co 3d": 93, "O 2p": 3, "C 2p": 2, "the rest": 2}}, "structure": {"cell": {"a": 4.904, "b": 4.908, "c": 6.219, "alpha": 90.47, "beta": 112.91, "gamma": 119.58}, "sites": [["Sr", "1a", 0, 0, 0], ["Co", "1g", 0, 0.5, 0.5], ["C", "2i", 0.4783, 0.2378, 0.7183], ["O", "2i", 0.2352, 0.5293, 0.2756], ["O", "2i", 0.2485, 0.2903, 0.7236], ["O", "2i", 0.4325, 0.9569, 0.7242]], "relaxed_in": "r²SCAN+U (U = 2.3 eV on Co)", "starting_structure": "a guess, made by putting other elements into a known structure and scaling its cell"}, "ground_state": {"method": "r²SCAN+U", "program": "our DFT code", "energy_above_hull_meV_per_atom": 26, "magnetic_order": "antiferromagnetic"}, "notes_on_the_results": {"notes": ["The remaining notes are on the crystal's structure and ground state.", "The crystal's relaxation began in space group R-3 with 10 atoms in the primitive cell, and didn't keep that symmetry.", "The electrons with a U may settle in several states, and this is the lowest that a search found in this cell."]}, "run_times": {"this_property": ["Our DFT code, r²SCAN+U single point with density of states, 2 runs (20 atoms, 90 k-points, 910-point k-mesh for the density of states, spin-polarised): 83 s to 1.8 min each on 16 vCPUs (AMD EPYC).", "Of these, the runs added for the analysis of the shells (methods run: r²SCAN+U) used 29 vCPU-minutes.", "Of these, the runs added for the analysis of the band edges (methods run: r²SCAN+U) used 22 vCPU-minutes.", "A calculation may also rest on runs that weren't added for it."]}}